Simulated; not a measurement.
{"step": "MoO(C2H4)Cl2* → MoOCl2* + C2H4*", "face": "Mo(110)", "about": "Part of a network of reactions for the thermal atomic layer deposition of Mo on itself. The slab was cut from the crystal at rev-vdW-DF2's lattice (a = 3.149 Å), and is 6.7 Å thick, with its lowest 50% of atoms held. In rev-vdW-DF2's tests of this slab with Cl, CO and an adatom, a finer k-mesh than the energies' moved an energy of adsorption by up to 0.03 eV (1.5%), a wider cell (where the site was the same) by 0.02 eV (0.8%), and more held layers by 0.02 eV (0.9%), where the percentages are of those energies' mean size. ", "method": "Plane-wave PAW DFT in our DFT code. rev-vdW-DF2 made the structures and vibrations, from starts that learned potentials proposed, and r²SCAN+rVV10, optB88-vdW and RPBE are single points on those structures. optB88-vdW is close kin to rev-vdW-DF2, so their agreement shows little, and RPBE has no dispersion, so it binds large fragments too weakly. A star marks what is adsorbed. Each fragment is alone in its cell on a clean face, where a film that grows is crowded and rough. Energies are electronic, with no zero-point energy unless they say so. The slab is Mo64, with its lowest 32 atoms held, in a cell of 1.12 nm² by 22.5 Å, with a dipole correction. Its k-mesh is 2×2 shifted for structures and 3×3 for energies, which are extrapolated from a Gaussian smearing of 0.2 eV. Each energy had a search for lower electronic states. rev-vdW-DF2's also tested for a magnet, and the other methods have spin only where it found one. Wavenumbers are with the slab held still, so by the reduced mass the stretch of a bond to one of its atoms is too low, by up to about half where that atom is much the lighter. Reactants and products are each at their lowest found, and apart, from runs that aren't among those timed here. Atoms count as bonded within 1.22 times the sum of their covalent radii plus 0.1 Å, and hollows of different stacking aren't told apart.", "search": "The learned potential PET-MAD began 32 scans, and refined the lowest, which it also tried at 24 other places. Another learned potential climbed from 32 copies of the lowest tops. DFT tried 3 of the lowest paths, and a lower one may exist. Moves between sites and conformers are taken to be faster than the step. One calculator jumped between all these structures, which is the likely cause of any warning on its trajectory's energy.", "known_errors": ["Against 15 barriers of small molecules on Ru, Rh, Ir and NiAl, derived from measurements (three are those of functionals that match molecular beams, one of them RPBE), the mean absolute error was 0.41 eV (46% of the mean size) in rev-vdW-DF2, 0.50 (55%) in r²SCAN+rVV10, 0.35 (39%) in optB88-vdW and 0.16 (18%) in RPBE. On average rev-vdW-DF2 put the 7 from the gas 0.56 eV (77%) too low, the 5 splittings on the surface 0.29 eV (31%) too low and the 3 recombinations 0.28 eV (22%) too high. In rev-vdW-DF2, 29 differences between them of over 0.2 eV (0.87 on average) were 58% off, and 86% had the right sign. So rev-vdW-DF2 missed our pass mark (0.2 eV and 25%, with differences under 50% off and 85% right in sign). RPBE met it. Trends between faces are barely tested. No measured case had a halogen, a precursor or a large ligand, or was on Mo or a silicide.", "In all 26 whole reactions that were checked against tabulated enthalpies (of metal halides, carbonyls and RuO₄), all four methods put the way from the gaseous precursor to the film too far uphill, by a mean 1.6 to 1.9 eV a molecule (47% to 57% of the mean size). Their spread doesn't show this error, and how it's shared among the steps is unknown.", "A random 162 steps were searched again on PET-MAD alone, about three times as hard and from another seed. In rev-vdW-DF2 its top was over 0.1 eV lower (about 14% of a typical barrier) in 24, and that much higher in 11. Only 10 of the lower ones were converged saddles that lead to the products, and those were at most 0.5 eV lower.", "As a test of the program alone, VASP made r²SCAN+rVV10 single points on the same structures for 1099 steps of smaller fragments without spin. Its barriers differed from our DFT code's by a mean 0.004 eV (0.6% of their mean size), and by at most 0.03."], "outcome": "The top is a saddle that was converged on DFT's forces, with a negative curvature along its mode. DFT relaxations from its two sides gave the structures before and after it. Those could stop at 0.05 eV/Å, so either may be a shelf and no true minimum.", "top_above_the_reactants_eV": {"rev-vdW-DF2": 0.64, "r²SCAN+rVV10": 0.71, "optB88-vdW": 0.58, "RPBE": 0.54, "range": "0.17 eV, 28% of their mean size (0.13 eV without RPBE)"}, "reaction_energy_eV": {"rev-vdW-DF2": -0.1, "r²SCAN+rVV10": -0.07, "optB88-vdW": -0.16, "RPBE": -0.35, "range": "0.28 eV, 165% of their mean size (0.09 eV without RPBE)", "signs": "agree"}, "rates": {"about": "By transition-state theory, at kT/h over the highest in free energy of the top and the two sides, with no tunnelling, diffusion or count of equivalent paths. Where two fragments meet, a constant is per site, and is to be multiplied by both coverages. The adsorbate's atoms vibrate harmonically on a rigid slab, with imaginary modes and those under 50 cm⁻¹ raised to that, which understates the entropy of what is loosely bound.", "°C": [200, 300, 400], "forward": {"rev-vdW-DF2_zero_point_change_to_the_top_eV": -0.02, "rev-vdW-DF2_prefactor_over_the_top_at_300_°C_per_s": "1.1e+13", "log10_rate_constant_per_s": {"rev-vdW-DF2": [6.4, 7.6, 8.5], "r²SCAN+rVV10": [5.6, 7.0, 7.9], "optB88-vdW": [7.0, 8.1, 8.9], "RPBE": [7.5, 8.5, 9.2], "range": [1.9, 1.5, 1.3], "range_without_RPBE": [1.4, 1.1, 1.0]}}, "backward": {"rev-vdW-DF2_zero_point_change_to_the_top_eV": -0.01, "rev-vdW-DF2_prefactor_over_the_top_at_300_°C_per_s": "2.9e+12", "log10_rate_constant_per_s": {"rev-vdW-DF2": [4.7, 6.1, 7.0], "r²SCAN+rVV10": [4.2, 5.6, 6.7], "optB88-vdW": [4.7, 6.1, 7.0], "RPBE": [3.1, 4.8, 5.9], "range": [1.6, 1.3, 1.1], "range_without_RPBE": [0.5, 0.5, 0.3]}}}, "in_rev-vdW-DF2": {"apart": {"MoO(C2H4)Cl2*": "Mo to 4 Mo; C to 3 Mo; H to 1 Mo (×2); C to 1 Mo; Cl to 2 Mo (×2); O to 3 Mo", "MoOCl2*": "Mo to 4 Mo; Cl to 1 Mo (×2); O to 3 Mo", "C2H4*": "C to 2 Mo; H to 1 Mo (×2); C to 3 Mo"}, "along_the_path": {"before": {"eV_against_the_top_on_the_structures_mesh": -0.09, "parting_Mo1–C2_Å": 2.39, "bonded": "Mo to 4 Mo; C to 2 Mo (×2); H to 1 Mo (×2); Cl to 3 Mo; Cl to 2 Mo; O to 1 Mo"}, "top": {"eV_against_the_top_on_the_structures_mesh": 0.0, "parting_Mo1–C2_Å": 2.73, "bonded": "Mo to 4 Mo; C to 2 Mo (×2); H to 1 Mo; Cl to 3 Mo; Cl to 2 Mo; O to 1 Mo"}, "after": {"eV_against_the_top_on_the_structures_mesh": -0.67, "parting_Mo1–C2_Å": 4.12, "bonded": "Mo to 4 Mo; C to 1 Mo; C to 3 Mo; H to 1 Mo; Cl to 3 Mo; Cl to 2 Mo; O to 1 Mo"}}, "at_the_top": {"bonds_to_the_slab_Å": {"Mo1–Mo(s)": [2.32, 2.52, 3.01, 3.21], "C2–Mo(s)": [2.27, 2.58], "C5–Mo(s)": [2.29, 2.36], "H6–Mo(s)": [2.1], "Cl8–Mo(s)": [2.51, 2.6, 2.61], "Cl9–Mo(s)": [2.55, 2.73], "O10–Mo(s)": [1.9]}, "own_bonds_Å": {"C2–C5": 1.5, "Mo1–Cl9": 2.56, "Mo1–O10": 1.95}, "bader_charge_e": -2.16, "bader_charges_e": {"Mo1": 0.78, "C2": -0.37, "C5": -0.39, "Cl8": -0.6, "Cl9": -0.63, "O10": -1.0}, "work_function_eV": {"clean": 4.84, "with_it": 4.34}, "d_band_centre_of_the_bonded_atoms_when_clean_eV": -0.21, "largest_move_of_a_slab_atom_Å": 0.35, "wavenumbers_cm-1": "116i 89 101 125 128 135 170 177 211 217 224 237 254 305 403 438 460 557 640 823 919 1010 1066 1101 1330 1346 2592 2739 2843 2951", "structure_Å": "Mo1 0.00 0.00 1.94; C2 0.75 -2.63 2.06; H3 1.79 -2.88 2.35; H4 0.40 -1.96 2.89; C5 -0.16 -3.81 1.87; H6 -1.24 -3.49 2.05; H7 0.02 -4.69 2.50; Cl8 -1.83 2.49 1.99; Cl9 2.51 0.31 2.32; O10 -1.81 -0.70 2.15; Mo(s) -2.36 -0.98 0.35; Mo(s) 0.43 -1.15 -0.03; Mo(s) -0.48 1.61 0.07; Mo(s) 2.13 1.57 0.13; Mo(s) 1.28 -3.64 0.10; Mo(s) -1.54 -3.55 -0.03; Mo(s) -3.30 1.64 0.02; Mo(s) -1.44 4.16 0.03; Mo(s) 3.19 -1.02 0.04"}}, "notes": ["Past the top further bonds part, to give MoOCl* + C2H4* + Cl*, so the path doesn't end at the equation's products, and any backward rate follows only from detailed balance."], "run_times": ["a search for a fragment's poses with the learned potential PET-MAD (74 atoms): 1,015 s on 16 vCPUs (Intel Xeon).", "a search for a step's saddles with the learned potential PET-MAD (74 atoms): 1,122 s on 16 vCPUs (Intel Xeon).", "rev-vdW-DF2 search for a saddle and its ends in our DFT code, with the learned potential PET-MAD choosing the steps, 2 runs (74 atoms): 635 to 2,356 s each on 16 vCPUs (AMD EPYC, Intel Xeon).", "rev-vdW-DF2 relaxation of a slab in our DFT code (64 atoms): 29 s on 16 vCPUs (AMD EPYC).", "rev-vdW-DF2 single point on a slab in our DFT code, with a search for lower electronic states, 3 runs (64 to 74 atoms): 19 to 958 s each on 16 vCPUs (AMD EPYC, Intel Xeon).", "r²SCAN+rVV10 single point on a slab in our DFT code, with a search for lower electronic states, 2 runs (64 to 74 atoms): 123 to 212 s each on 16 vCPUs (AMD EPYC, Intel Xeon).", "optB88-vdW single point on a slab in our DFT code, with a search for lower electronic states, 2 runs (64 to 74 atoms): 37 to 124 s each on 16 vCPUs (AMD EPYC, Intel Xeon).", "RPBE single point on a slab in our DFT code, with a search for lower electronic states, 2 runs (64 to 74 atoms): 32 to 44 s each on 16 vCPUs (AMD EPYC).", "searches for saddles and their ends with a learned potential, and not DFT (74 atoms): 19 s on one shared H100.", "rev-vdW-DF2 force constants of an adsorbate by finite differences in our DFT code, 2 runs (74 atoms): 419 to 496 s each on 16 vCPUs (AMD EPYC)."]}